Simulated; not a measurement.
{"formula": "SrAl2Si2O8", "space_group": "C2/c", "property": "core-level shift in X-ray photoemission", "of": {"line": "Al 2p", "reference": "aluminium, in space group 225"}, "method": {"name": "r²SCAN without spin–orbit coupling, with a core electron taken out of one atom in a supercell of 52 atoms, and the valence electrons relaxed (ΔSCF). Our own script subtracts the reference crystal's result", "program": "VASP 6.6.1, with our DFT code and pydefect 0.10.1 for a charged supercell's images", "known_error": "In our tests on 16 lines of oxides with a gap, 11 shifts were 0.4 to 1.5 eV above the measured ones, by 1.1 on average, and the others, which were Ti's and those of the narrow-gap Bi₂O₂Se, were up to 0.8 below them."}, "notes": ["The hole leaves the supercell charged. The screening part includes a correction of +0.92 eV for its periodic images, with the electrons' permittivity of 2.5 that our DFT code gives in r²SCAN.", "Where Al is bonded to oxygen or fluorine, as here, its line is less sure than usual. In our tests on oxides, a second code's shifts differed from VASP's by 0.3 to 0.5 eV.", "Counted from the valence band's top, as the known error's measurements of such crystals are too, a shift tells as much of that top as of the atom's charge. Counted from the Fermi level, as most spectra are, the line would lie higher by up to that top's real distance from the conduction band. The top is r²SCAN's, whose error differs between kinds of state, so a small shift between two crystals with unlike tops may be the functional's.", "The sites of Al are numbered as the structure lists them, and a value without a site is the mean over its atoms.", "A positive shift is a higher binding energy than the reference's. The initial-state part is from the level's depth in the ground state, and the screening part is positive where the hole is screened less well than in the reference. Satellites, vibrations and surfaces are left out.", "The level's depth is from the crystal's own cell, and the screening part from two runs of the supercell with the same settings, with the hole and without. There the hole's atom is a species of its own, and the others may have softer PAW files.", "The reference was calculated at its measured structure.", "The remaining notes are on the crystal's structure and ground state.", "A real form can lie above another if it is made at high pressure or temperature. DFT can also misrank two forms, as r²SCAN puts rutile above anatase, and hcp Co above bcc.", "The gap in r²SCAN is typically 20 to 30% too narrow, by our tests."], "structure": {"cell": {"a": 13.088, "b": 13, "c": 8.405, "beta": 99.95}, "sites": [["Sr", "8f", 0.1847, 0.2473, 0.202], ["Al", "8f", 0.0799, 0.3704, 0.5231], ["Al", "8f", 0.1332, 0.0728, 0.8863], ["Si", "8f", 0.0786, 0.1371, 0.5126], ["Si", "8f", 0.1416, 0.4237, 0.8992], ["O", "8f", 0.0461, 0.1319, 0.9948], ["O", "8f", 0.0545, 0.3742, 0.9923], ["O", "8f", 0.1078, 0.25, 0.4473], ["O", "8f", 0.1196, 0.0593, 0.3876], ["O", "8f", 0.1318, 0.4532, 0.3952], ["O", "8f", 0.1386, 0.1242, 0.6969], ["O", "8f", 0.1437, 0.3754, 0.7224], ["O", "8f", 0.2498, 0.3785, 0.0042]], "relaxed_in": "r²SCAN", "starting_structure": "a calculated one from the Materials Project"}, "values": {"binding_energy_from_the_valence_band_top_eV": 71.63, "binding_energy_shift_eV": -1.07, "initial_state_part_eV": -3.99, "screening_part_eV": 2.92, "binding_energy_from_the_valence_band_top_by_site_eV": {"Al1": 71.59, "Al2": 71.68}, "binding_energy_shift_by_site_eV": {"Al1": -1.11, "Al2": -1.02}, "initial_state_part_by_site_eV": {"Al1": -4.03, "Al2": -3.94}, "screening_part_by_site_eV": {"Al1": 2.92, "Al2": 2.92}, "counted_from": "the valence band's top", "reference_counted_from": "the Fermi level"}, "ground_state": {"method": "r²SCAN", "program": "our DFT code", "energy_above_hull_meV_per_atom": 9, "magnetic_order": "none"}, "notes_on_the_results": {"notes": ["The remaining notes are on the crystal's structure and ground state.", "The crystal lies 9 meV per atom above another structure of this formula, one from OQMD in space group P2_1/c."]}, "run_times": {"this_property": ["Our DFT code, r²SCAN DFPT permittivity and Born charges with their ground state (52 atoms, 18 k-points, further k-points of its own for the field's response): 41 s on 16 vCPUs (AMD EPYC).", "pydefect, image-charge correction: 2 s on 4 vCPUs (AMD EPYC).", "Its runs, timed or not, include those on its reference."]}}